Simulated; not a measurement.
{"formula": "ZnSe", "space_group": "P6_3mc", "property": "point defect", "of": {"defect": "F on Se's site"}, "method": {"name": "DD-RSH-CAM supercell at one k-point, with the atoms held where r²SCAN left them after a search in PBEsol, and corrected for its size", "program": "VASP 6.6.1, with our DFT code for the band gap and the permittivities, and pydefect 0.10.1 for the correction", "known_error": "Seventeen donors' levels were 0.19 eV from measured ones on average, but the six deeper than 0.1 eV were 0.4 off and the worst 1.7."}, "notes": ["Charges from +1 to −1 were calculated, in a supercell of 48 atoms whose images lie 10.4 Å apart. There, at one mean-value k-point, away from Γ, VASP relaxed ten defect structures with PBEsol, and then, with r²SCAN, the best at each charge that the defect held. A relaxation stops, often at its first step in the second functional, once it is predicted to gain under 4 meV more in the first or 8 meV in the second, and that gain is counted. One that runs out of steps may have up to 50 meV left. The size correction (after Kumagai and Oba) uses a static permittivity of 9.1 to 9.6 by axis.", "Only the nearest neighbours are listed, so longer bonds may be left out.", "The remaining notes are on the crystal's structure and ground state.", "The gap in r²SCAN is typically 20 to 30% too narrow, by our tests."], "caution": "Some of these results are doubtful; see the notes after them.", "structure": {"cell": {"a": 4, "c": 6.57}, "sites": [["Zn", "2b", "1/3", "2/3", 0], ["Se", "2b", "1/3", "2/3", 0.374]], "relaxed_in": "r²SCAN", "starting_structure": "a measured one from the Crystallography Open Database"}, "values": {"host_band_gap_eV": 3.11, "stable_charges": [1, -1], "transition_levels": [{"charges": "+1/-1", "above_valence_band_eV": 2.46, "below_conduction_band_eV": 0.66}]}, "ground_state": {"method": "r²SCAN", "program": "our DFT code", "energy_above_hull_meV_per_atom": 0, "magnetic_order": "none"}, "notes_on_the_results": {"notes": ["VASP then ran DD-RSH-CAM on three of the defect's structures and on the perfect cell, with the atoms held. Those are the states that were stable in r²SCAN or might become so, and the hybrid hasn't tested any other charge. The valence-band top is the perfect cell's highest level, moved by r²SCAN's step from its k-point to the true top, and the gap of 3.1 eV is DD-RSH-CAM's by our DFT code. DD-RSH-CAM's share of exact exchange falls from 100% at short range to 16% at long range, which is the inverse of the crystal's electronic permittivity, and is half way between at 0.4 Å.", "As the Fermi level rises through the gap, the defect's charge goes from +1 to −1. (+1/−1) lies 2.46 eV above the valence-band top and 0.66 eV below the conduction-band bottom. It takes more than one electron at once (negative U), and there the charge 0 lies 0.30 eV higher.", "Counting from the valence-band top, the study from r²SCAN's energies, in HSE06's gap of 2.5 eV, has (+1/−1) at 1.91 eV. That puts (+1/−1) 0.54 eV below HSE06's conduction-band bottom.", "At a charge of +1, it has 3 Zn at 2.21 Å, where Se had 4 Zn at 2.45 Å (of which 1 Zn is now 3.57 Å away), and lies 0.6 Å off the site. At a charge of −1, it has 3 Zn at 2.02 to 2.54 Å, where Se had 4 Zn at 2.45 Å (of which 1 Zn is now 3.09 Å away), and lies 1.1 Å off the site, and one Zn atom has moved 1.0 Å towards the defect's site.", "Another form of this crystal is 4 meV per atom lower, so this one may be unstable to a distortion that this supercell can't hold."]}, "run_times": {"this_property": ["Our DFT code, r²SCAN DFPT permittivity and Born charges with their ground state (4 atoms, 196 k-points, further k-points of its own for the field's response): 24 s on 4 vCPUs (AMD EPYC).", "Our DFT code, RPA@r²SCAN dielectric matrix at one q-point with its ground state (4 atoms, 2×2×2 k-mesh, 817 empty bands, 150 eV screening cutoff): 24 s on 4 vCPUs (Intel Xeon).", "Our DFT code, DD-RSH-CAM single point (4 atoms, 144 k-points): 19 s on 16 vCPUs (AMD EPYC).", "Our DFT code, r²SCAN single point (4 atoms, 144 k-points): 6 s on 4 vCPUs (AMD EPYC).", "Our DFT code, HSE06 single point (4 atoms, 144 k-points): 9 s on 16 vCPUs (AMD EPYC).", "Our DFT code, r²SCAN single point with band energies (4 atoms, 245 k-points, bands at 4 k-points): 7 s on 4 vCPUs (AMD EPYC).", "Our DFT code, r²SCAN DFPT Γ-point phonons, permittivity and Born charges with their ground state (4 atoms, 196 k-points, further k-points of its own for the field's response): 37 s on 4 vCPUs (AMD EPYC).", "pydefect, finite-size charge corrections, 11 runs: 2 to 3 s each on 4 vCPUs, summing to 24 s.", "Its runs, timed or not, include those on the perfect crystal, and the semilocal search for the defect's structures."]}}